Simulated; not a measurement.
{"formula": "NiCoCr4S8", "space_group": "F-43m", "property": "phonon spectrum", "method": {"name": "harmonic phonons by finite displacements in r²SCAN", "program": "The DFT code for the forces and phonopy 4.13 for the interpolation, with our own scripts for the force constants and sums", "known_error": "In our tests of r²SCAN on magnetic insulators, mostly with a U, the highest optical frequency at Γ, without any longitudinal shift, was typically 1% from the measured one and at worst 35% (17 crystals), and the entropy, which lacks the spins' part, up to 22% too low (4)."}, "notes": ["The force constants are from frozen waves at 5 distinct wavevectors, on a superlattice that is at least 13 Å across.", "Its magnetic state has less symmetry than its space group, as has any distortion that comes with it, which can split modes, and where it makes two kinds of one named point, the softer is listed.", "The sums over the modes are given whether or not the crystal survives to each temperature, and leave out anharmonicity, thermal expansion and the spins' part.", "The forces are those of its calculated ferrimagnetic order at 0 K.", "An instability between the calculated wavevectors could be missed, as could a weak one to a uniform strain.", "The Debye temperature is that of a Debye spectrum with the same mean frequency, and can lie far from the usual one, which rests on the sound waves.", "The dispersion's lines are in the reciprocal axes of the conventional cell, and run from Γ up to the wave that doubles the primitive cell. A point with * is interpolated, which is least sure for the lowest branches, and can make a real mode imaginary. The moments make some equivalent directions unlike. Each line is only one of those, and its indices don't say which. Without the LO–TO splitting, its longitudinal modes may be too low at ζ = 0, and any interpolated point is less sure.", "The remaining notes are on the crystal's structure and ground state.", "r²SCAN's large moments can open a gap in a chalcogenide or pnictide of Fe, Co or Ni that is really a metal, as FeSe is, though a real gap may also be over twice as wide.", "r²SCAN can choose the wrong magnetic order, or give one to a crystal that really has none."], "caution": "Some of these results are doubtful; see the notes after them.", "structure": {"cell": {"a": 9.884}, "sites": [["Ni", "4a", 0, 0, 0], ["Co", "4c", 0.25, 0.25, 0.25], ["Cr", "16e", 0.6251, 0.6251, 0.6251], ["S", "16e", 0.3828, 0.3828, 0.3828], ["S", "16e", 0.8676, 0.8676, 0.8676]], "relaxed_in": "r²SCAN", "starting_structure": "a calculated one from the Materials Project"}, "values": {"has_imaginary_modes": false, "highest_frequency_cm-1": 390, "optical_frequencies_at_gamma_cm-1": [135, 136, 139, 141, 144, 147, 148, 150, 158, 199, 205, 238, 244, 246, 248, 252, 256, 261, 262, 288, 290, 291, 294, 296, 297, 299, 300, 308, 311, 315, 315, 350, 350, 354, 367, 368, 371, 375, 379], "frequencies_at_zone_boundary_cm-1": {"L": [65, 80, 104, 105, 130, 137, 144, 145, 160, 171, 173, 180, 184, 201, 206, 228, 229, 244, 253, 255, 266, 271, 278, 280, 282, 285, 298, 300, 301, 304, 315, 316, 323, 325, 349, 351, 354, 361, 361, 372, 383, 388], "X": [69, 101, 103, 111, 137, 145, 151, 152, 164, 172, 172, 173, 177, 182, 208, 218, 233, 234, 251, 258, 268, 280, 281, 281, 285, 285, 287, 300, 301, 304, 315, 323, 331, 338, 349, 349, 355, 361, 366, 366, 373, 379]}, "dispersion_cm-1": {"(ζ, 0, 0)": {"ζ = 0": [0, 0, 0, 135, 136, 139, 141, 144, 147, 148, 150, 158, 199, 205, 238, 244, 246, 248, 252, 256, 261, 262, 288, 290, 291, 294, 296, 297, 299, 300, 307, 311, 315, 315, 350, 350, 354, 367, 368, 371, 375, 379], "ζ = 1/2*": [50, 61, 95, 126, 131, 139, 143, 144, 151, 153, 160, 164, 192, 211, 227, 233, 236, 248, 251, 257, 259, 263, 270, 286, 291, 295, 297, 299, 301, 303, 314, 317, 319, 322, 349, 351, 354, 366, 367, 369, 373, 382], "ζ = 1": [89, 100, 104, 114, 142, 144, 149, 151, 171, 171, 172, 178, 182, 184, 207, 211, 226, 230, 252, 253, 266, 279, 282, 283, 286, 288, 294, 297, 307, 308, 313, 321, 326, 336, 348, 351, 357, 361, 362, 363, 372, 381]}, "(ζ, ζ, 0)": {"ζ = 0": [0, 0, 0, 135, 136, 139, 141, 144, 147, 148, 150, 158, 199, 205, 238, 244, 246, 248, 252, 256, 261, 262, 288, 290, 291, 294, 296, 297, 299, 300, 307, 311, 315, 315, 350, 350, 354, 367, 368, 371, 375, 379], "ζ = 1/2*": [60, 82, 107, 126, 130, 131, 140, 148, 151, 154, 159, 188, 195, 212, 214, 220, 225, 245, 251, 253, 262, 274, 274, 281, 286, 293, 295, 299, 302, 303, 314, 317, 322, 331, 350, 351, 354, 360, 366, 372, 378, 383], "ζ = 1": [69, 101, 103, 111, 137, 145, 151, 152, 164, 172, 172, 173, 177, 182, 208, 218, 233, 234, 251, 258, 268, 280, 281, 281, 285, 285, 287, 300, 301, 304, 315, 323, 331, 338, 349, 349, 355, 361, 366, 366, 373, 379]}, "(ζ, ζ, ζ)": {"ζ = 0": [0, 0, 0, 135, 136, 139, 141, 144, 147, 148, 150, 158, 199, 205, 238, 244, 246, 248, 252, 256, 261, 262, 288, 290, 291, 294, 296, 297, 299, 300, 307, 311, 315, 315, 350, 350, 354, 367, 368, 371, 375, 379], "ζ = 1/4*": [38, 46, 93, 125, 127, 135, 139, 145, 147, 154, 163, 163, 203, 205, 233, 236, 238, 242, 250, 253, 265, 267, 275, 284, 289, 294, 295, 297, 300, 305, 313, 313, 317, 324, 349, 352, 352, 364, 365, 372, 378, 383], "ζ = 1/2": [65, 80, 104, 105, 130, 137, 144, 145, 160, 171, 173, 180, 184, 201, 206, 228, 229, 244, 253, 255, 266, 271, 278, 280, 282, 285, 298, 300, 301, 304, 315, 316, 323, 325, 349, 351, 354, 361, 361, 372, 383, 388]}}, "density_of_states": {"bin_width_cm-1": 20, "percent_of_modes": [0, 0, 1, 2, 2, 4, 6, 9, 5, 4, 4, 5, 7, 7, 12, 10, 4, 8, 9, 3]}, "mean_frequency_cm-1": 249, "mean_frequency_by_element_cm-1": {"Ni": 175, "Co": 188, "Cr": 232, "S": 274}, "debye_temperature_of_the_mean_frequency_K": 478, "widest_gap_cm-1": 8, "branch_groups": [{"branches": 34, "range_cm-1": [0, 338], "kinetic_energy_percent": {"S": 52, "Cr": 32}}, {"branches": 8, "range_cm-1": [346, 390], "kinetic_energy_percent": {"S": 78, "Cr": 15}}], "zero_point_energy_meV_per_atom": 46.3, "vibrational_free_energy_meV_per_atom": {"50 K": 46, "100 K": 45, "200 K": 33, "298 K": 13, "600 K": -90, "1000 K": -285}, "vibrational_entropy_J_per_K_mol_atoms": {"50 K": 1.2, "100 K": 5.5, "200 K": 15.8, "298 K": 24.0, "600 K": 40.3, "1000 K": 52.7}, "isochoric_heat_capacity_J_per_K_mol_atoms": {"50 K": 3.0, "100 K": 10.3, "200 K": 18.9, "298 K": 21.9, "600 K": 24.1, "1000 K": 24.6}, "isochoric_specific_heat_at_298_K_J_per_g_K": 0.527, "mean_on_site_force_constant_N_per_m": {"Ni": 124, "Co": 145, "Cr": 188, "S": 155}, "rms_displacement_along_one_axis_at_298_K_Å": {"Ni": 0.084, "Co": 0.08, "Cr": 0.077, "S": 0.08}, "rms_displacement_along_one_axis_at_0_K_Å": {"Ni": 0.044, "Co": 0.043, "Cr": 0.042, "S": 0.048}}, "ground_state": {"method": "r²SCAN", "program": "dft", "energy_above_hull_meV_per_atom": 2, "magnetic_order": "ferrimagnetic"}, "notes_on_the_results": {"notes": ["With so small a gap the electrons are smeared by 0.15 eV, as a metal's are, which can put some of them across it.", "The band gap in r²SCAN is too small for Born charges, so the LO–TO splitting is left out near Γ, and the top of each band of modes may be too low. So may the highest frequency, and any gap between the bands may be too wide or not be real.", "The zone's boundary is listed only where a wave doubles the cell. The softest mode there has 47% of its kinetic energy on S and 42% on Cr, and moves the atoms mostly across the wavevector. S moves furthest.", "The remaining notes are on the crystal's structure and ground state.", "A distortion to a lower symmetry strains the crystal by up to 1.6% and shifts atoms by up to 0.08 Å, which is averaged out in the structure that is given."]}, "run_times": {"this_property": ["r²SCAN single point, 114 runs (spin-polarised): from 30 s (14 atoms, 6×6×6 k-mesh) to 3.1 min (28 atoms, 108 k-points) on 16 vCPUs (AMD EPYC), summing to 3.5 h.", "phonopy, phonon spectrum and thermal properties from given force constants (14 atoms): 2 s on 4 vCPUs (AMD EPYC).", "phonopy, phonon density of states from given force constants (14 atoms): 2 s on 4 vCPUs (AMD EPYC).", "phonopy, phonon dispersion from given force constants (14 atoms): 1 s on 4 vCPUs (AMD EPYC).", "Together these used 56 vCPU-hours."]}}